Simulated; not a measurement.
{"formula": "FeNi2Pt", "space_group": "P4/mmm", "property": "magnetocrystalline anisotropy and orbital moments", "method": {"name": "r²SCAN with spin–orbit coupling, in the projected form, by second variation, summed by tetrahedra", "program": "dft", "known_error": "On 20 ferromagnetic metals in our tests, given their measured structures and orders, it had the measured easy direction for 16 and the anisotropy constant within a factor of two for 10, but another order can reverse its sign. r²SCAN has no unique form for spins that can tilt. On 60 random magnets with small cells, in the DFT code but with smearing, older PAW data and coarser k-meshes, the spin–orbit part in its multicollinear form, which we trust less, differed from the projected form's by a median of 21%, and had the other sign for 6. In the projected form, second variation came within 10% of self-consistent runs for 56 of the 58 of those that had both."}, "notes": ["The anisotropy field is 2K/M, the magnetic hardness is √(K/μ₀M²), and the bound on the energy product is for a coercivity as large as that field.", "With so heavy an element, second variation can be a third off a self-consistent result.", "The anisotropy is for 0 K, and includes the dipolar energy. We haven't tested the orbital moments against measurements.", "The remaining notes are on the crystal's structure and ground state.", "r²SCAN can give a metal moments that are too large, or that the real one lacks, and can choose the wrong order."], "structure": {"cell": {"a": 3.66, "c": 3.66}, "sites": [["Fe", "1a", 0, 0, 0], ["Ni", "2e", 0, 0.5, 0.5], ["Pt", "1c", 0.5, 0.5, 0]], "relaxed_in": "r²SCAN", "starting_structure": "a calculated one from the Alexandria database"}, "values": {"anisotropy_constant_MJ_per_m3": 1.81, "anisotropy_energy_meV_per_magnetic_atom": 0.18, "easy_axis": "c", "direction_is_clear_of_the_k_point_error": true, "anisotropy_field_T": 3.6, "magnetic_hardness_parameter": 1.21, "bound_on_the_energy_product_kJ_per_m3": 311, "spin_magnetisation_T": 1.25, "orbital_moments_μB": {"spins along c": {"Fe": 0.075, "Ni": 0.052, "Pt": 0.089}, "spins along a": {"Fe": 0.065, "Ni": 0.034, "Pt": 0.099}}}, "ground_state": {"method": "r²SCAN", "program": "dft", "energy_above_hull_meV_per_atom": 0, "magnetic_order": "ferromagnetic"}, "notes_on_the_results": {"notes": ["Spin–orbit coupling is added to the collinear state by second variation. In r²SCAN the spin moments within atomic spheres are Fe 3.35, Ni 0.90, Pt 0.38 μB. The magnetic atoms are taken to be those of Fe and Ni.", "The easy axis is c. Spins at right angles to it, along a, cost 0.185 meV per magnetic atom more, so K = 1.81 MJ/m³, to within about 0.09 from the k-points and how they are summed.", "In meV per magnetic atom, the energy along a less that along c is made of +0.175 from spin–orbit coupling in second variation with smearing, +0.005 from removing the smearing and +0.005 from the dipolar fields between the atoms (without a sample's shape). Half the change in each element's spin–orbit energy is Fe +0.205, Ni +0.031, Pt −0.067. That splits what two elements cause together equally between them, and would add up to the first part if second order were exact.", "Orbital moments are means over a site's atoms, projected on orthogonalised (Löwdin) atomic orbitals, in second variation, and positive where parallel to the atom's spin.", "The dipolar part is summed over the spin density of the run without spin–orbit coupling. It leaves out each atom's field on itself, taking an atom to be all the points that lie nearest to it.", "In its projected form, r²SCAN sees the spin density only along the direction that is being tested, so a tilt of the spins away from that direction has no exchange field.", "The finest k-mesh has 18,522 points. The directions' energies are summed on it by tetrahedra, which have no smearing but converge more slowly with the k-mesh. The density, the spin and orbital moments and the elements' shares have a Gaussian smearing of 0.1 eV. The PAW data and the cutoff, of 627 eV, are the defaults of the DFT code."]}, "run_times": {"this_property": ["r²SCAN single point (4 atoms, 686 k-points, spin-polarised): 14 s on 4 vCPUs (Intel Xeon).", "NumPy and SciPy, dipolar sum over the spin density: 2 s on 4 vCPUs (Intel Xeon).", "r²SCAN single point with force-theorem magnetic anisotropy, continued from the converged state, 2 runs (4 atoms, 686 k-points, spin-polarised): 78 s (5,488-point k-mesh for the non-self-consistent bands) and 2.6 min (18,522-point k-mesh for the non-self-consistent bands) on 4 vCPUs (Intel Xeon).", "Together these used 17 vCPU-minutes."]}}